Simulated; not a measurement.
{"formula": "Y8As3Te4Se", "space_group": "R-3m", "property": "optical response and colour of a metal", "method": {"name": "r²SCAN+rVV10", "program": "dft", "known_error": "In our tests on 21 metals, its reflectance near 633 nm missed the measured one by 4 percentage points in the median, but by 19 to 28 in copper, TiN and AuAl₂, and in an earlier test by 38 in VN."}, "notes": ["The spectrum is that of independent particles, without local fields or spin–orbit coupling. The free electrons' damping isn't calculated, but taken as 0.1 eV. The transitions between bands are smeared by 0.1 eV, and their lifetimes, which would smooth peaks and dips, are left out.", "A reflectance is a flat surface's at normal incidence, and the colour is that of its mirror reflection in daylight. They and ε are means over polarisations. The film is free-standing and has that mean ε, and the sunlight is AM1.5G. The sphere is far smaller than the wavelength, and a value for a range is a mean over photon energy. The dip is the lowest clear local minimum from 390 to 750 nm, and its place is only rough.", "The lowest plasmon is taken as the first energy at which ε₁ rises through zero with an ε₂ under 2, or under 5 if that zero is sharp. The strongest peak of energy loss can lie far higher. Over 8 eV ε₁ often grazes zero, so the plasmon can be many eV wide, and another zero could have counted. Its energy hasn't been tested against measurement."], "structure": {"cell": {"a": 8.35, "c": 21.135}, "sites": [["Y", "6c", 0, 0, 0.2388], ["Y", "18h", 0.1639, 0.8361, 0.0943], ["As", "9d", 0.5, 0, 0.5], ["Te", "3a", 0, 0, 0], ["Te", "9e", 0.5, 0, 0], ["Se", "3b", 0, 0, 0.5]], "relaxed_in": "r²SCAN+rVV10", "starting_structure": "a calculated one from the Alexandria database"}, "values": {"unscreened_plasma_energy_of_free_electrons_eV": 3.37, "least_unscreened_plasma_energy_over_polarisations_eV": 2.56, "polarisation_of_plasmon_and_onset": "across c", "lowest_plasmon_eV": 16.32, "interband_onset_eV": null, "reflectance_percent": {"450 nm": 25, "550 nm": 23, "633 nm": 19, "650 nm": 19}, "permittivity_at_633_nm": {"ε1": 2.9, "ε2": 4.1}, "dip_in_reflectance": {"wavelength_nm": 650, "reflectance_percent": 19}, "interband_ε2": {"0.5 eV": 38, "0.75 eV": 9.0, "1 eV": 3.4, "1.25 eV": 5.7, "1.5 eV": 9.8, "2 eV": 4.1, "3 eV": 5.4, "5 eV": 9.7}, "colour_CIELAB": {"L*": 54, "a*": -1, "b*": -5, "C*": 5}, "sunlight_absorbed_by_an_opaque_piece_percent": 58, "daylight_through_a_10_nm_film_percent": 62, "width_of_hyperbolic_range_eV": 0.49, "absorption_of_a_small_sphere_in_water_um2_per_um3": {"400 to 700 nm": 13, "700 to 1350 nm": 17}, "mean_interband_ε2_from_800_to_2500_nm": 9.9}, "ground_state": {"method": "r²SCAN+rVV10", "program": "dft", "energy_above_hull_meV_per_atom": 13, "magnetic_order": "none"}, "notes_on_the_results": {"notes": ["The free electrons' plasma energy is 3.37 eV (3.7 across c and 2.6 along c). The plasmon is given for light polarised across c, where the crystal conducts best. That polarisation's ε₁ first rises through zero at 1.75 eV, but with an ε₂ of 2.6 that is too damped to count as a plasmon. With such a loss a zero counts only if its width is under a fifth of its energy, and this one's width is 0.40 eV. The lowest zero that is sharp, or has little loss, is the plasmon at 16.32 eV. By axis, the lowest plasmons are: none under 8 eV (a zero at 1.75 eV is too damped) across c and 0.77 eV along c.", "Up to 8 eV, the mean ε₂ of the transitions between bands has local peaks of 11 at 1.4 eV and 10 at 4.7 eV. For light polarised across c, the ε₂ of the transitions between bands is already over 1 at 0.3 eV, the lowest energy that is looked at, so no onset is given. A clear window, in which it stays under 1 just above the plasmon, is looked for only where the plasmon lies under 5 eV.", "At 633 nm, by axis, ε is 2.9 + 2.5i across c and 3.1 + 7.3i along c. Depending on the polarisation, it reflects 14% across c and 31% along c, a contrast of 17 points.", "Between 0.5 and 5 eV, a small sphere of it in water absorbs with its most prominent peak at 1.59 eV, where its cross-section for each volume is 32 μm² per μm³ and ε is −2.1 + 3.3i for the polarisation that absorbs most. By 5 eV that cross-section has risen further, to 39. The sphere's plasmon needs ε₁ near −3.5 and a small ε₂.", "From 0.83 eV to 1.32 eV the crystal is hyperbolic: ε₁ is negative for one polarisation and positive for another, and in both larger in size than ε₂. The loss matters least at 1.00 eV, where ε is −18 + 5.8i across c and 9.4 + 2.0i along c. Its lower end is set by the positive ε₁, and just beyond it ε is 2.2 + 2.5i along c. Its upper end is set by the positive ε₁, and just beyond it ε is 21 + 21i along c."]}, "run_times": {"this_property": ["r²SCAN+rVV10 single point with independent-particle optics (16 atoms, 162 k-points, 81-point k-mesh for the optics, 265 bands, k·p interpolation between the k-points): 83 s on 16 vCPUs (Intel Xeon)."]}}